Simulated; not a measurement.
{"formula": "CoBO3", "space_group": "P-1", "property": "effective masses", "method": {"name": "r²SCAN+U without spin–orbit coupling or phonons, as the bare bands' conductivity masses, averaged over each edge's carriers at 300 K", "program": "The DFT code and BoltzTraP2 26.3.1"}, "notes": ["A carrier's mass is the harmonic mean over directions.", "The distance to the next band is the least at one k-point, among the states within 0.1 eV of the edge.", "The moments are held in their order, which a real crystal may have lost at 300 K. Another order, even of nearly the same energy, can halve or double a heavy mass.", "Values are capped at 50 mₑ. A heavier mass is only rough, and the interpolation's noise can make it far too light.", "These masses can depend strongly on the U, and with the same U two codes differed by a quarter in one of our tests. Real carriers in such a crystal may hop as small polarons, which are left out.", "The remaining notes are on the crystal's structure and ground state.", "In our tests on oxides, the gap in r²SCAN with a U missed measured ones by 0.5 eV on average, and was about as often too wide as too narrow.", "r²SCAN+U can choose the wrong magnetic order, or give one to a crystal that really has none."], "caution": "Some of these results are doubtful; see the notes after them.", "values": {"electron_mass_mₑ": 35, "electron_masses_by_direction_mₑ": {"at 2° from [1−1−1]": 21, "at 9° from [01−1]": 44, "at 11° from a": "over 50"}, "electron_density_of_states_mass_mₑ": 24, "effective_density_of_conduction_states_at_300_K_per_cm3": 2.9e+21, "distance_to_the_next_conduction_band_of_its_spin_eV": 0.0, "hole_mass_mₑ": 3.7, "hole_masses_by_direction_mₑ": {"at 16° from [11−1]": 1.7, "at 21° from the normal to the ac plane": 6.2, "at 14° from [101]": 15}, "hole_density_of_states_mass_mₑ": 7.6, "effective_density_of_valence_states_at_300_K_per_cm3": 5.3e+20, "distance_to_the_next_valence_band_of_its_spin_eV": 0.04}, "structure": {"cell": {"a": 4.795, "b": 5.232, "c": 5.464, "alpha": 88.87, "beta": 73.07, "gamma": 65.32}, "sites": [["Co", "2i", 0.0596, 0.3487, 0.239], ["B", "2i", 0.3796, 0.7094, 0.2422], ["O", "2i", 0.1914, 0.9798, 0.2137], ["O", "2i", 0.237, 0.5515, 0.3861], ["O", "2i", 0.2937, 0.4076, 0.8804]], "relaxed_in": "r²SCAN+U (U = 2.3 eV on Co)", "starting_structure": "a calculated one from the Alexandria database"}, "ground_state": {"method": "r²SCAN+U", "program": "dft", "energy_above_hull_meV_per_atom": 114, "magnetic_order": "antiferromagnetic", "kind_of_order_is_decided_in_this_method": false}, "notes_on_the_results": {"notes": ["Electrons: 20.6 mₑ at 2° from [1−1−1], 43.9 at 9° from [01−1] and 76 at 11° from a, with a harmonic mean of 35.5. Their density-of-states mass, with all bands and valleys, is 23.7 mₑ. At the edge's own wavevector, the next band of its spin lies 0.04 eV higher. Among the states within 0.1 eV of the edge, that vertical distance falls to zero.", "The magnetic cell is twice as large as the crystal's primitive cell. That folds the bands, so the next band can be the same one, brought from another wavevector.", "The remaining notes are on the crystal's structure and ground state.", "Another structure of this formula, one built by analogy with a form of FeBO₃, in space group R-3c, lies 64 meV per atom below the crystal."], "on_the_method": {"known_error": "We have no test on magnets or on bands as narrow as its electrons' and holes', whose masses depend strongly on the functional and the U, and whose real carriers often hop as small polarons."}}, "run_times": {"this_property": ["r²SCAN+U single point with band energies, 6 runs (20 atoms, 168 k-points, spin-polarised): from 24 s (bands at 1 k-point) to 45 s (bands at 320 k-points) on 16 vCPUs (AMD EPYC), summing to 3.4 min.", "BoltzTraP2, band interpolation and Boltzmann transport (20 atoms, 18 bands, 637 irreducible k-points): 22 s on 4 vCPUs (AMD EPYC).", "Together these used 55 vCPU-minutes."]}}